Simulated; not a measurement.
{"formula": "ZnInAlO4", "space_group": "Cmcm", "property": "point defect", "of": {"defect": "Li on Zn's site"}, "method": {"name": "HSE06 supercell at one k-point, with the atoms held where r²SCAN left them after a search in PBEsol, and corrected for its size", "program": "VASP 6.6.1, with our DFT code for the band gap and the permittivities, and pydefect 0.10.1 for the correction", "known_error": "Only two deep acceptors' levels were checked, which were 0.06 and 0.13 eV deeper than measured; it binds localised holes less deeply than our study in r²SCAN, by up to 2 eV in the widest gaps."}, "notes": ["Charges from +1 to −1 were calculated, in a supercell of 84 atoms whose images lie 9.7 Å apart. There, at one mean-value k-point, away from Γ, VASP relaxed nine defect structures with PBEsol, and then, with r²SCAN, the best at each charge that the defect held. A relaxation stops, often at its first step in the second functional, once it is predicted to gain under 4 meV more in the first or 8 meV in the second, and that gain is counted. One that runs out of steps may have up to 50 meV left. The size correction (after Kumagai and Oba) uses a static permittivity of 8.0 to 18.5 by axis.", "The remaining notes are on the crystal's structure and ground state.", "The gap of an oxide of Zn, Cd, In or tetravalent Sn in r²SCAN is often half the real one."], "caution": "Some of these results are doubtful; see the notes after them.", "structure": {"cell": {"a": 5.771, "b": 8.797, "c": 6.348}, "sites": [["Zn", "4c", 0, 0.3353, 0.25], ["In", "4a", 0, 0, 0], ["Al", "4c", 0, 0.6494, 0.25], ["O", "8f", 0, 0.2409, 0.5213], ["O", "8g", 0.2355, 0.5143, 0.25]], "relaxed_in": "r²SCAN", "starting_structure": "a calculated one from the Alexandria database"}, "values": {"stable_charges": null, "transition_levels": null}, "ground_state": {"method": "r²SCAN", "program": "our DFT code", "energy_above_hull_meV_per_atom": 92, "magnetic_order": "none"}, "notes_on_the_results": {"notes": ["VASP then ran HSE06 on three of the defect's structures and on the perfect cell, with the atoms held. Those are the states that were stable in r²SCAN or might become so, and the hybrid hasn't tested any other charge. The valence-band top is the perfect cell's highest level, moved by r²SCAN's step from its k-point to the true top, and the gap of 3.3 eV is HSE06's by our DFT code.", "Its levels in HSE06 aren't settled, since not every run finished soundly.", "Counting from the valence-band top, the study from r²SCAN's energies, in the same gap, has (0/−1) at 1.31 eV. That study's energy at a charge of 0 isn't plain r²SCAN's, whose self-interaction tends to spread a carrier. The trapped hole's energy is taken from its orbital, as calculated in the same structure without that carrier.", "These further numbers aren't settled. By HSE06's own states, at 0 and −1, (0/−1) lies 0.84 eV above the valence-band top."]}, "run_times": {"this_property": ["Our DFT code, r²SCAN single point (14 atoms, 60 k-points): 17 s on 4 vCPUs (Intel Xeon).", "Our DFT code, HSE06 single point (14 atoms, 64 k-points): 25 s on 16 vCPUs (AMD EPYC).", "Our DFT code, r²SCAN single point with band energies (14 atoms, 180 k-points, bands at 4 k-points): 10 s on 4 vCPUs (Intel Xeon 6975P-C).", "Our DFT code, r²SCAN DFPT Γ-point phonons, permittivity and Born charges with their ground state (14 atoms, 90 k-points, further k-points of its own for the field's response): 3.3 min on 4 vCPUs (Intel Xeon Platinum 8375C).", "pydefect, finite-size charge corrections, 15 runs: 2 to 4 s each on 4 vCPUs (AMD EPYC), summing to 37 s.", "Its runs, timed or not, include those on the perfect crystal, and the semilocal search for the defect's structures."]}}